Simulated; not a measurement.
{"formula": "SrTiO3", "space_group": "I4/mcm", "property": "point defect", "of": {"defect": "Al on Ti's site"}, "method": {"name": "HSE06 supercell at one k-point, with the atoms held where r²SCAN left them after a search in PBEsol, and corrected for its size", "program": "VASP 6.6.1, with our DFT code for the band gap and the permittivities, and pydefect 0.10.1 for the correction", "known_error": "Only two deep acceptors' levels were checked, which were 0.06 and 0.13 eV deeper than measured."}, "notes": ["This Al has no valence electron left to give once the defect's charge is −1, so at +1 the further holes are on the host's atoms, some of which may have formed a new bond. Only the nearest neighbours are listed, so longer bonds may be left out.", "In such a compound of Ti, HSE06's gap may be too wide as well as too narrow, and the levels' depths err with it.", "The remaining notes are on the crystal's structure and ground state.", "The gap in r²SCAN is typically 20 to 30% too narrow, by our tests."], "caution": "Some of these results are doubtful; see the notes after them.", "values": {"host_band_gap_eV": 3.39, "stable_charges": [1, -1], "transition_levels": [{"charges": "+1/-1", "above_valence_band_eV": 0.61, "below_conduction_band_eV": 2.78}]}, "structure": {"cell": {"a": 5.518, "c": 7.827}, "sites": [["Sr", "4b", 0, 0.5, 0.25], ["Ti", "4c", 0, 0, 0], ["O", "4a", 0, 0, 0.25], ["O", "8h", 0.2333, 0.7333, 0]], "relaxed_in": "r²SCAN", "starting_structure": "a calculated one from the Materials Project"}, "ground_state": {"method": "r²SCAN", "program": "our DFT code", "energy_above_hull_meV_per_atom": 0, "magnetic_order": "none"}, "notes_on_the_results": {"notes": ["By its imaginary polar vibration the perfect crystal would distort at 0 K, and these numbers are for the undistorted form.", "Charges from +1 to −1 were calculated, in a supercell of 60 atoms whose images lie 9.6 Å apart. There, at one mean-value k-point, away from Γ, VASP relaxed seven defect structures with PBEsol, and then, with r²SCAN, the best at each charge that the defect held. A relaxation stops, often at its first step in the second functional, once it is predicted to gain under 4 meV more in the first or 8 meV in the second, and that gain is counted. One that runs out of steps may have up to 50 meV left. The size correction (after Kumagai and Oba) uses a static permittivity taken as over 200. In our DFT code's perturbation theory with r²SCAN a polar vibration is imaginary, at 88i cm⁻¹, so the crystal has no static permittivity of its own, and that vibration is taken as real and very soft.", "VASP then ran HSE06 on three of the defect's structures and on the perfect cell, with the atoms held. Those are the states that were stable in r²SCAN or might become so, and the hybrid hasn't tested any other charge. The valence-band top is the perfect cell's highest level, moved by r²SCAN's step from its k-point to the true top, and the gap of 3.4 eV is HSE06's by our DFT code.", "As the Fermi level rises through the gap, the defect's charge goes from +1 to −1. (+1/−1) lies 0.61 eV above the valence-band top and 2.78 eV below the conduction-band bottom. It takes more than one electron at once (negative U), and there the charge 0 lies 0.31 eV higher.", "Counting from the valence-band top, the study from r²SCAN's energies, in the same gap, has (+1/−1) at 0.44 eV.", "At a charge of −1, it has 6 O at 1.93 Å, where Ti had 6 O at 1.96 Å. At a charge of +1, it has 6 O at 1.80 to 1.95 Å, where Ti had 6 O at 1.96 Å, and lies 0.3 Å off the site.", "At a charge of +1, HSE06 leaves a force of 0.9 eV/Å, net of any in the perfect cell, on an atom, so that state might gain up to some tenths of an eV by relaxing."]}, "run_times": {"this_property": ["Our DFT code, r²SCAN single point, 2 runs (10 atoms): 5 s (75 k-points) and 8 s (7×7×7 k-mesh) on 4 vCPUs (AMD EPYC).", "Our DFT code, HSE06 single point with band energies (10 atoms, 75 k-points, bands at 3 k-points): 20 s on 16 vCPUs (AMD EPYC).", "Our DFT code, r²SCAN single point with band energies (10 atoms, 6×6×6 k-mesh, bands at 4 k-points): 7 s on 4 vCPUs (AMD EPYC).", "Our DFT code, r²SCAN DFPT Γ-point phonons, permittivity and Born charges with their ground state (10 atoms, 5×5×5 k-mesh, further k-points of its own for the field's response): 16 s on 16 vCPUs (AMD EPYC).", "pydefect, finite-size charge corrections, 14 runs: 2 to 3 s each on 4 vCPUs (AMD EPYC), summing to 33 s.", "Its runs, timed or not, include those on the perfect crystal, and the semilocal search for the defect's structures."]}}